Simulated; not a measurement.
{"formula": "PdBr2", "space_group": "C2/c", "property": "infrared spectrum", "method": {"name": "r²SCAN+rVV10, from the harmonic vibrations at Γ and the Born charges, with the response to a field in r²SCAN", "program": "dft", "known_error": "In our tests of r²SCAN on 200 measured infrared and Raman lines of 41 crystals, half of the frequencies were within 1.6% and nine in ten within 7%, soft ones worst, but no intensity was compared with a measurement."}, "notes": ["By symmetry, the optical modes are 3Ag + 3Bg, seen in Raman spectra alone; and 5Au + 4Bu, seen in infrared spectra alone.", "Only a few kinds of bond are examined in naming a mode's motion, so it may also stretch others.", "The lines are at their harmonic, transverse frequencies. Stability away from Γ wasn't calculated. Intensities are areas, averaged over directions and for a mole of the formula as it's written. A relative one has the largest as 100, and is null where symmetry forbids the line. Brackets give the direction of the field that is absorbed. Only the main shares of the kinetic energy are given.", "The remaining notes are on the crystal's structure and ground state.", "A real form can lie above another if it is made at high pressure or temperature. DFT can also misrank two forms, as r²SCAN puts rutile above anatase, and hcp Co above bcc."], "caution": "The crystal's structure or ground state is in some doubt; see the notes after the results.", "structure": {"cell": {"a": 12.845, "b": 3.918, "c": 6.519, "beta": 101.43}, "sites": [["Pd", "4a", 0, 0, 0], ["Br", "8f", 0.1327, 0.188, 0.3019]], "relaxed_in": "r²SCAN+rVV10", "starting_structure": "a measured one from the Crystallography Open Database"}, "values": {"infrared_active_lines": 9, "strongest_line_cm-1": 238, "its_intensity_km_per_mol": 54.0, "total_intensity_km_per_mol": 77.9, "highest_polar_longitudinal_frequency_cm-1": 264, "lines": [{"frequency_cm-1": 29, "symmetry": "Bg", "relative_intensity": null, "raman_active": true, "kinetic_energy": "Br 100%"}, {"frequency_cm-1": 68, "symmetry": "Ag", "relative_intensity": null, "raman_active": true, "kinetic_energy": "Br 100%"}, {"frequency_cm-1": 77, "symmetry": "Bu (⊥ b)", "relative_intensity": 0, "raman_active": false, "kinetic_energy": "Pd 96%"}, {"frequency_cm-1": 87, "symmetry": "Bu (⊥ b)", "relative_intensity": 3, "raman_active": false, "kinetic_energy": "Br 98%"}, {"frequency_cm-1": 97, "symmetry": "Au (∥ b)", "relative_intensity": 0, "raman_active": false, "kinetic_energy": "Br 67%, Pd 33%"}, {"frequency_cm-1": 118, "symmetry": "Au (∥ b)", "relative_intensity": 2, "raman_active": false, "kinetic_energy": "Pd 64%, Br 36%"}, {"frequency_cm-1": 129, "symmetry": "Au (∥ b)", "relative_intensity": 0, "raman_active": false, "kinetic_energy": "Br 73%, Pd 27%"}, {"frequency_cm-1": 155, "symmetry": "Ag", "relative_intensity": null, "raman_active": true, "kinetic_energy": "Br 100%"}, {"frequency_cm-1": 170, "symmetry": "Bg", "relative_intensity": null, "raman_active": true, "kinetic_energy": "Br 100%"}, {"frequency_cm-1": 180, "symmetry": "Bg", "relative_intensity": null, "raman_active": true, "kinetic_energy": "Br 100%"}, {"frequency_cm-1": 203, "symmetry": "Ag", "relative_intensity": null, "raman_active": true, "kinetic_energy": "Br 100%"}, {"frequency_cm-1": 228, "symmetry": "Au (∥ b)", "relative_intensity": 0, "raman_active": false, "kinetic_energy": "Pd 66%, Br 34%", "motion": "stretches Pd–Br"}, {"frequency_cm-1": 238, "symmetry": "Bu (⊥ b)", "relative_intensity": 100, "raman_active": false, "kinetic_energy": "Pd 64%, Br 36%", "motion": "stretches Pd–Br"}, {"frequency_cm-1": 242, "symmetry": "Bu (⊥ b)", "relative_intensity": 34, "raman_active": false, "kinetic_energy": "Pd 58%, Br 42%", "motion": "stretches Pd–Br"}, {"frequency_cm-1": 263, "symmetry": "Au (∥ b)", "relative_intensity": 5, "raman_active": false, "kinetic_energy": "Pd 69%, Br 31%", "motion": "stretches Pd–Br"}]}, "ground_state": {"method": "r²SCAN+rVV10", "program": "dft", "energy_above_hull_meV_per_atom": 21, "magnetic_order": "none"}, "notes_on_the_results": {"notes": ["The Born charges, as means over directions and each element's atoms, are 1.08 for Pd and −0.54 for Br. A line's dipole needn't follow from the mean Born charges, since their principal values run from 0.28 to 1.93 for Pd and from −0.93 to −0.01 for Br.", "The remaining notes are on the crystal's structure and ground state.", "The crystal lies 21 meV per atom above another structure of this formula, one built by analogy with a form of PdI₂, in space group P2_1/c.", "In our tests on compounds of Rh, Ir, Pd, Pt or Au with oxygen or a halogen, so narrow a gap in r²SCAN+rVV10 was typically 45 to 65% narrower than HSE06's, which may itself be too wide."]}, "run_times": {"this_property": ["r²SCAN+rVV10 finite-difference Γ-point phonons with their ground state (6 atoms, 128 k-points): 25 s on 16 vCPUs (AMD EPYC).", "r²SCAN DFPT permittivity and Born charges with their ground state (6 atoms, 128 k-points, further k-points of its own for the field's response): 16 s on 16 vCPUs (AMD EPYC).", "Together these used 11 vCPU-minutes."]}}